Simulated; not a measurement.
{"formula": "SrBi6O4(PO4)4", "space_group": "P-1", "property": "Seebeck coefficient against doping and temperature", "of": {"carriers": "holes"}, "method": {"name": "Boltzmann equation at a constant relaxation time, on r²SCAN's bands with spin–orbit coupling", "program": "The DFT code and BoltzTraP2 26.3.1", "known_error": "In our only tests with gaps over 1 eV in r²SCAN, on three oxides and TiCoSb, whose gaps reach 2.2 eV, it fell short of all 14 measured coefficients, typically by a third. Our checks add no k-points between the lines that a note describes, so a value can occasionally be off by several times what they show, above all where many bands cross near an edge, as in a supercell."}, "notes": ["Each mass is that of one parabolic band with as many holes and the same conductivity or Seebeck coefficient.", "The values without an axis are for grains of all orientations side by side. In so low a symmetry the axes are the conductivity's principal ones, which are found anew at each doping and temperature.", "While one sign of carrier conducts, the coefficient depends on how the relaxation time changes with energy, and not on its length. The second set of values has scattering in proportion to the density of states, which in doped crystals missed measurements by more, nearly always falling short, and sometimes had the wrong sign.", "Doping only moves the Fermi level in the static crystal's bands, which is crude at 10²¹ per cm³. Phonon drag and polarons are left out, and whether the crystal can be so doped or so heated isn't calculated.", "The remaining notes are on the crystal's structure and ground state.", "With spin–orbit coupling a gap in r²SCAN is usually too narrow, so it needn't be nearer the real one than the gap without."], "caution": "Some of these results are doubtful; see the notes after them.", "values": {"net_doping_per_cm3": [1e+18, 1e+19, 1e+20, 1e+21], "seebeck_coefficient_microvolt_per_K": {"300 K": [726, 528, 331, 139], "600 K": [783, 585, 387, 188], "900 K": [816, 617, 419, 221]}, "seebeck_coefficient_with_scattering_by_density_of_states_microvolt_per_K": {"300 K": [681, 483, 288, 117], "600 K": [766, 567, 370, 177], "900 K": [804, 606, 408, 211]}, "seebeck_coefficient_by_axis_microvolt_per_K": {"best conducting": {"300 K": [726, 528, 330, 139], "600 K": [783, 584, 386, 188], "900 K": [812, 614, 415, 216]}, "second": {"300 K": [736, 537, 340, 143], "600 K": [786, 587, 388, 188], "900 K": [821, 623, 425, 227]}, "third": {"300 K": [713, 515, 318, 131], "600 K": [781, 583, 385, 189], "900 K": [815, 617, 418, 221]}}, "conductivity_over_relaxation_time_1e18_per_ohm_m_s": {"300 K": [0.005, 0.05, 0.5, 4.2], "600 K": [0.0034, 0.034, 0.34, 3.1], "900 K": [0.0026, 0.026, 0.26, 2.4]}, "conductivity_over_relaxation_time_by_axis_1e18_per_ohm_m_s": {"best conducting": {"300 K": [0.007, 0.07, 0.69, 5.9], "600 K": [0.0047, 0.047, 0.47, 4.3], "900 K": [0.0036, 0.036, 0.36, 3.3]}, "second": {"300 K": [0.0048, 0.048, 0.47, 4.2], "600 K": [0.0034, 0.034, 0.33, 3.0], "900 K": [0.0026, 0.026, 0.26, 2.4]}, "third": {"300 K": [0.0034, 0.034, 0.33, 2.6], "600 K": [0.0022, 0.022, 0.21, 1.9], "900 K": [0.0017, 0.017, 0.17, 1.5]}}, "fermi_level_below_the_valence_band_top_eV": {"300 K": [-0.16, -0.1, -0.04, 0.03], "600 K": [-0.38, -0.26, -0.14, -0.01], "900 K": [-0.61, -0.43, -0.25, -0.06]}, "conductivity_mass_in_electron_masses": {"300 K": [5.6, 5.6, 5.7, 6.7], "600 K": [8.2, 8.2, 8.3, 9.2], "900 K": [11, 11, 11, 12]}, "seebeck_mass_in_electron_masses": {"300 K": [6.1, 6.1, 6.0, 5.5], "600 K": [4.7, 4.7, 4.7, 4.3], "900 K": [4.0, 4.0, 4.0, 3.8]}, "highest_power_factor_over_relaxation_time_1e10_W_per_m_K2_s": {"300 K": 8.9, "600 K": 11, "900 K": 12}, "doping_at_that_power_factor_per_cm3": {"300 K": 6e+20, "600 K": 1e+21, "900 K": 1e+21}, "seebeck_coefficient_at_that_power_factor_microvolt_per_K": {"300 K": 183, "600 K": 192, "900 K": 221}, "gap_of_these_bands_eV": 3.6}, "structure": {"cell": {"a": 6.979, "b": 7.625, "c": 9.215, "alpha": 107.25, "beta": 93.22, "gamma": 112.18}, "sites": [["Sr", "1a", 0, 0, 0], ["Bi", "2i", 0.1941, 0.6954, 0.6731], ["Bi", "2i", 0.3322, 0.1262, 0.5102], ["Bi", "2i", 0.4352, 0.7892, 0.0837], ["P", "2i", 0.0475, 0.2684, 0.7581], ["P", "2i", 0.3456, 0.3982, 0.2576], ["O", "2i", 0.0477, 0.7891, 0.4142], ["O", "2i", 0.1228, 0.8269, 0.1556], ["O", "2i", 0.1288, 0.261, 0.2782], ["O", "2i", 0.1493, 0.5005, 0.8333], ["O", "2i", 0.2123, 0.1779, 0.76], ["O", "2i", 0.3226, 0.9057, 0.9011], ["O", "2i", 0.353, 0.3261, 0.0844], ["O", "2i", 0.3737, 0.6196, 0.314], ["O", "2i", 0.4449, 0.9702, 0.6343], ["O", "2i", 0.4805, 0.6218, 0.6457]], "relaxed_in": "r²SCAN", "starting_structure": "a measured one from the Crystallography Open Database"}, "ground_state": {"method": "r²SCAN", "program": "dft", "energy_above_hull_meV_per_atom": 0, "magnetic_order": "none"}, "notes_on_the_results": {"notes": ["The holes are so heavy that they may hop rather than move in bands, which the calculation assumes.", "The bands have a gap of 3.60 eV, against a gap of 4.15 eV without spin–orbit coupling.", "Within 0.3 eV of their top, the valence bands have maxima at a point near k = (0.4, 0.18, −0.25) (2 valleys), at the zone-boundary point k = (0.5, 0, 0) (one valley, 0.04 eV lower) and at a point near k = (0.17, 0.07, 0.12) (2 valleys, 0.21 eV lower). Here k is in the reciprocal axes of the conventional cell. Valleys with a barrier of under 15 meV between them count as one. Where two bands cross, the interpolation can make the crossing look like a valley.", "The sums count the calculated bands' states within 1.2 eV of the band edges, with BoltzTraP2's limit on the Fermi function's argument (fd._FD_XMAX) set to 60. For the second set, our script finds the mean squared velocity at each energy in bins of 0.005 meV, on up to eight randomly shifted k-meshes.", "BoltzTraP2 interpolated the bands from 1,563 k-points that symmetry leaves distinct, and misses further points near the edges by about 1 meV. The crystal's lattice planes lie up to 8.6 Å apart, so each k-point near a band edge was put on a line of 16 across the zone, at right angles to those planes. As a check, the sums were repeated with lines of half as many, and with a Fourier series that is smoother from one line to the next, each time with other random shifts. That changes the given tables of Seebeck coefficients and conductivities by 1% or less, with a coefficient's size taken as at least 86 μV/K and at most 500.", "The highest power factor is sought among the dopings of 10¹⁷ to 10²¹ per cm³ that give the coefficient the carriers' own sign, and leave the Fermi level within 0.5 eV of the gap. At 900 K it is still rising at one of those limits.", "The remaining notes are on the crystal's structure and ground state.", "Without spin–orbit coupling, a wide gap in r²SCAN of an oxide of Bi is typically within about 10% of the measured edge of absorption."]}, "run_times": {"this_property": ["r²SCAN+SOC single point with band energies, 3 runs (31 atoms, 24 k-points): from 64 s (bands at 51 k-points) to 2.1 min (bands at 135 k-points) on 16 vCPUs (AMD EPYC), summing to 5.0 min.", "r²SCAN+SOC single point with band energies, 8 runs (31 atoms, 24 k-points): from 3.2 min to 13 min (both of those: bands at 161 k-points) on 16 vCPUs (Intel Xeon), summing to 56 min.", "BoltzTraP2, band interpolation and Boltzmann transport, 3 runs (31 atoms, 21 bands): from 33 s (783 irreducible k-points) to 51 s (1,563 irreducible k-points) on 4 vCPUs, summing to 2.0 min.", "BoltzTraP2, band interpolation and search for valleys (31 atoms, 21 bands, 280 irreducible k-points): 2 s on 4 vCPUs (Intel Xeon).", "Together these used 16 vCPU-hours."]}}